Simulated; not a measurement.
{"formula": "YOsPO", "space_group": "P4/nmm", "property": "orbital make-up of the electronic states", "method": {"name": "r²SCAN, with Löwdin's projections of the states", "program": "our DFT code", "known_error": "In our tests on 61 crystals, our DFT code and VASP agreed within 0.05 eV on a centre and 1 point on a share nine times in ten, but another choice of orbitals often changes a share by 10 to 60% of itself, and typically moves a centre by 0.1 eV, or by 0.3 for an early metal's d and 0.7 for a metal's p."}, "notes": ["Our DFT code projects the states on free atoms' orbitals, made orthogonal by Löwdin's method, and our own script averages over energy, so counts and shares are approximate.", "A shell's centre is the mean energy of the middle 80% of its filled states, over all its element's atoms, and its marks are the means around their 10% and 90% points. Its count includes its share of the bonds, so a formally empty shell has one too.", "What a shell has below the lowest energy that is counted, as in the 2s bands of N, O and F, is left out, so its count can be short.", "Energies are from the Fermi level, and states are counted down to −12 eV. A shell may have gaps between its marks, so its centre is a mean and needn't be a level. Weight in a distant band can pull a mark far out, and the centre too.", "Densities of states are of both spins, and are converged to about 5%, except beside narrow peaks and in dips. Those at the Fermi level are averaged over about 0.1 eV, so beside a steep edge they take in its tail.", "The rest of the states lies in shells that aren't named, such as most elements' outer s, or in no orbital, as between the atoms. Most metals' empty p shells aren't projected on, so their neighbours' counts and shares take in part of that weight.", "The d shell of Y is wide enough to take in part of the neighbours' states, so its weight in the filled states and at the Fermi level can be too high.", "These states are calculated without spin–orbit coupling, which would split Os 5d."], "values": {"filled_shells": {"Y 4d": {"electrons_per_atom": 1.4, "centre_eV": -4.51, "lower_mark_eV": -6.4, "upper_mark_eV": -1.8}, "Os 5d": {"electrons_per_atom": 7.2, "centre_eV": -3.09, "lower_mark_eV": -6.4, "upper_mark_eV": -0.7}, "P 3p": {"electrons_per_atom": 3.4, "centre_eV": -4.78, "lower_mark_eV": -6.8, "upper_mark_eV": -1.5}, "O 2p": {"electrons_per_atom": 4.9, "centre_eV": -4.31, "lower_mark_eV": -5.5, "upper_mark_eV": -3.2}}, "states_at_the_fermi_level_per_eV_per_atom": 0.19, "mean_states_per_eV_per_atom_in_ranges_from_the_fermi_level": {"−1.5 to 0 eV": 0.48, "−0.3 to 0 eV": 0.22, "0 to 0.3 eV": 0.19, "0 to 1.5 eV": 0.17}, "shares_at_the_fermi_level_percent": {"Os 5d": 71, "P 3p": 13, "Y 4d": 8, "O 2p": 2, "the rest": 7}, "states_at_the_fermi_level_per_eV_per_atom_of_its_element": {"Y 4d": 0.058, "Os 5d": 0.53, "P 3p": 0.094, "O 2p": 0.013}}, "structure": {"origin_choice": 2, "cell": {"a": 3.98, "c": 7.919}, "sites": [["Y", "2c", 0.25, 0.25, 0.367], ["Os", "2a", 0.75, 0.25, 0], ["P", "2c", 0.25, 0.25, 0.8464], ["O", "2b", 0.75, 0.25, 0.5]], "relaxed_in": "r²SCAN", "starting_structure": "a calculated one from the Open Quantum Materials Database"}, "ground_state": {"method": "r²SCAN", "program": "our DFT code", "energy_above_hull_meV_per_atom": 14, "magnetic_order": "none"}, "notes_on_the_results": {"notes": ["Within 1.5 eV of the Fermi level the density of states, per eV and atom and averaged over about 0.1 eV, is highest (0.73) at −1.15 eV. It stays above half of that from −1.43 to −0.33 eV. Within 1.5 eV of the Fermi level it is lowest (0.12) at +0.55 eV."]}, "run_times": {"this_property": ["Our DFT code, r²SCAN single point with density of states (8 atoms, 405 k-points, 2,601-point k-mesh for the density of states): 18 s on 16 vCPUs (Intel Xeon)."]}}